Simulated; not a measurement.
{"formula": "V2RuPd6", "space_group": "C2/m", "property": "orbital make-up of the electronic states", "method": {"name": "r²SCAN, with Löwdin's projections of the states", "program": "our DFT code", "known_error": "In our tests on 61 crystals, our DFT code and VASP agreed within 0.05 eV on a centre and 1 point on a share nine times in ten, but another choice of orbitals often changes a share by 10 to 60% of itself, and typically moves a centre by 0.1 eV, or by 0.3 for an early metal's d and 0.7 for a metal's p."}, "notes": ["Our DFT code projects the states on free atoms' orbitals, made orthogonal by Löwdin's method, and our own script averages over energy, so counts and shares are approximate.", "A shell's centre is the mean energy of the middle 80% of its filled states, over all its element's atoms, and its marks are the means around their 10% and 90% points. Its count includes its share of the bonds, so a formally empty shell has one too.", "Energies are from the Fermi level, and states are counted down to −12 eV, or −17 for V 3d. A shell may have gaps between its marks, so its centre is a mean and needn't be a level. Weight in a distant band can pull a mark far out, and the centre too.", "Densities of states are of both spins, and are converged to about 5%, except beside narrow peaks and in dips. Those at the Fermi level are averaged over about 0.1 eV, so beside a steep edge they take in its tail.", "The rest of the states lies in shells that aren't named, such as most elements' outer s, or in no orbital, as between the atoms. Most metals' empty p shells aren't projected on, so their neighbours' counts and shares take in part of that weight.", "The remaining notes are on the crystal's structure and ground state.", "r²SCAN can give a metal moments that are too large, or that the real one lacks, and can choose the wrong order."], "caution": "The crystal's structure or ground state is in some doubt; see the notes after the results.", "structure": {"cell": {"a": 11.823, "b": 3.776, "c": 6.159, "beta": 108.55}, "sites": [["V", "4i", 0.4448, 0, 0.6887], ["Ru", "2a", 0, 0, 0], ["Pd", "4i", 0.1058, 0, 0.6612], ["Pd", "4i", 0.2177, 0, 0.3348], ["Pd", "4i", 0.3363, 0, 1.0009]], "relaxed_in": "r²SCAN", "starting_structure": "a calculated one from the Alexandria database"}, "values": {"filled_shells": {"V 3d": {"electrons_per_atom": 3.7, "centre_eV": -2.07, "lower_mark_eV": -4.8, "upper_mark_eV": -0.3}, "Ru 4d": {"electrons_per_atom": 7.3, "centre_eV": -2.78, "lower_mark_eV": -5.1, "upper_mark_eV": -0.7}, "Pd 4d": {"electrons_per_atom": 9.2, "centre_eV": -3.23, "lower_mark_eV": -5.1, "upper_mark_eV": -1.2}}, "states_at_the_fermi_level_per_eV_per_atom": 0.9, "mean_states_per_eV_per_atom_in_ranges_from_the_fermi_level": {"−1.5 to 0 eV": 1.06, "−0.3 to 0 eV": 0.89, "0 to 0.3 eV": 0.85, "0 to 1.5 eV": 0.87}, "shares_at_the_fermi_level_percent": {"V 3d": 40, "Pd 4d": 37, "Ru 4d": 12, "the rest": 11}, "states_at_the_fermi_level_per_eV_per_atom_of_its_element": {"V 3d": 1.61, "Ru 4d": 0.98, "Pd 4d": 0.5}}, "ground_state": {"method": "r²SCAN", "program": "our DFT code", "energy_above_hull_meV_per_atom": 61, "magnetic_order": "ferrimagnetic"}, "notes_on_the_results": {"notes": ["Within 1.5 eV of the Fermi level the density of states, per eV and atom and averaged over about 0.1 eV, is highest (1.44) at −1.40 eV. Within 1.5 eV of the Fermi level it is lowest (0.78) at +1.35 eV.", "The remaining notes are on the crystal's structure and ground state.", "The ground state leaves out spin–orbit coupling, which is strong on Ru, and can change or remove the moments, and with them the order and any gap."]}, "run_times": {"this_property": ["Our DFT code, r²SCAN single point with density of states (9 atoms, 600 k-points, 3,564-point k-mesh for the density of states, spin-polarised): 3.2 min on 16 vCPUs (AMD EPYC)."]}}